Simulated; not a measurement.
{"formula": "Be2PN3", "space_group": "Cmc2_1", "property": "point defect", "of": {"defect": "Ga on Be's site"}, "method": {"name": "DD-RSH-CAM supercell at one k-point, with the atoms held where r²SCAN left them after a search in PBEsol, and corrected for its size", "program": "VASP 6.6.1, with our DFT code for the band gap and the permittivities, and pydefect 0.10.1 for the correction", "known_error": "Seventeen donors' levels were 0.19 eV from measured ones on average, but the six deeper than 0.1 eV were 0.4 off and the worst 1.7."}, "notes": ["Charges from +1 to −1 were calculated, in a supercell of 96 atoms whose images lie 9.7 Å apart. There, at one mean-value k-point, away from Γ, VASP relaxed nine defect structures with PBEsol, and then, with r²SCAN, the best at each charge that the defect held. A relaxation stops, often at its first step in the second functional, once it is predicted to gain under 4 meV more in the first or 8 meV in the second, and that gain is counted. One that runs out of steps may have up to 50 meV left. The size correction (after Kumagai and Oba) uses a static permittivity of 8.3 to 9.4 by axis.", "Only the nearest neighbours are listed, so longer bonds may be left out.", "The remaining notes are on the crystal's structure and ground state.", "The gap in r²SCAN is typically 20 to 30% too narrow, by our tests."], "caution": "Some of these results are doubtful; see the notes after them.", "values": {"host_band_gap_eV": 7.32, "stable_charges": null, "transition_levels": [{"charges": "+1/-1", "above_valence_band_eV": null, "below_conduction_band_eV": null}]}, "structure": {"cell": {"a": 8.428, "b": 4.873, "c": 4.564}, "sites": [["Be", "8b", 0.1714, 0.1613, 0], ["P", "4a", 0, 0.3236, 0.484], ["N", "4a", 0, 0.3509, 0.8554], ["N", "8b", 0.16, 0.1733, 0.3794]], "relaxed_in": "r²SCAN", "starting_structure": "a calculated one, made by putting other elements into a structure from the Materials Project or the Crystallography Open Database and relaxing it with the learned potential PET-OMat"}, "ground_state": {"method": "r²SCAN", "program": "our DFT code", "energy_above_hull_meV_per_atom": 0, "magnetic_order": "none"}, "notes_on_the_results": {"notes": ["VASP then ran DD-RSH-CAM on two of the defect's structures and on the perfect cell, with the atoms held. Those are the states that were stable in r²SCAN or might become so, and the hybrid hasn't tested any other charge. The valence-band top is the perfect cell's highest level, moved by r²SCAN's step from its k-point to the true top, and the gap of 7.3 eV is DD-RSH-CAM's by our DFT code. DD-RSH-CAM's share of exact exchange falls from 100% at short range to 23% at long range, which is the inverse of the crystal's electronic permittivity, and is half way between at 0.3 Å.", "As the Fermi level rises through the gap, the defect's charge seems to go from +1 to −1. (+1/−1) isn't settled: at a charge of 0, the search for a trapped electron found only one that has at most a quarter of its orbital on any one atom, and whose depth this method can't give. Such a carrier can still be a small polaron that one atom shares with its neighbours. By r²SCAN or r²SCAN+rVV10, with the self-interaction taken out, most that we examined had over two thirds of their orbital on seven atoms. Whatever that state's energy, the charges +1 and −1 cross 6.15 eV above the valence-band top and 1.17 eV below the conduction-band bottom, so the donor level is at least that deep. The charge of −1 may not be stable at all, since the state at a charge of 0 may lie lower.", "Counting from the valence-band top, the study from r²SCAN's energies, in HSE06's gap of 6.3 eV, has (+1/−1) unsettled at 5.51 eV. Not all of that study's levels are settled.", "At a charge of +1, it has 4 N at 1.86 to 1.93 Å, where Be had 4 N at 1.72 to 1.84 Å. At a charge of −1, it has 4 N at 1.93 to 1.99 Å and 1 P at 2.23 Å, where Be had 4 N at 1.72 to 1.84 Å."]}, "run_times": {"this_property": ["Our DFT code, r²SCAN DFPT permittivity and Born charges with their ground state (12 atoms, 90 k-points, further k-points of its own for the field's response): 6 s on 16 vCPUs (AMD EPYC).", "Our DFT code, RPA@r²SCAN dielectric matrix at one q-point with its ground state (12 atoms, 6 k-points, 841 empty bands, 150 eV screening cutoff): 24 s on 4 vCPUs (Intel Xeon).", "Our DFT code, DD-RSH-CAM single point (12 atoms, 64 k-points): 21 s on 16 vCPUs (Intel Xeon).", "Our DFT code, DD-RSH-CAM's screened stand-in single point with band energies (12 atoms, 64 k-points, bands at 4 k-points): 24 s on 16 vCPUs (Intel Xeon).", "Our DFT code, r²SCAN single point (12 atoms, 90 k-points): 3 s on 4 vCPUs (AMD EPYC 9R45).", "Our DFT code, HSE06 single point with band energies (12 atoms, 64 k-points, bands at 4 k-points): 15 s on 16 vCPUs (AMD EPYC).", "Our DFT code, r²SCAN single point with band energies (12 atoms, 216 k-points, bands at 4 k-points): 4 s on 4 vCPUs (AMD EPYC 9R45).", "Our DFT code, r²SCAN DFPT Γ-point phonons, permittivity and Born charges with their ground state (12 atoms, 90 k-points, further k-points of its own for the field's response): 14 s on 16 vCPUs (AMD EPYC).", "pydefect, finite-size charge corrections, 16 runs: 2 to 3 s each on 4 vCPUs, summing to 33 s.", "Its runs, timed or not, include those on the perfect crystal, and the semilocal search for the defect's structures."]}}